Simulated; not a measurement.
{"formula": "Cs2SeBr6", "space_group": "Fm-3m", "property": "spin–orbit splittings at the band edges", "method": {"name": "r²SCAN with spin–orbit coupling", "program": "dft", "known_error": "In our tests on 11 semiconductors with no atom heavier than tellurium, r²SCAN's split-off energies were typically 5% under the measured ones (in Carrier and Wei, arXiv:cond-mat/0403409), while its gaps are usually too narrow, and its spin splittings have had only one test against measurement (Sakano et al., arXiv:1205.3005)."}, "notes": ["The bands, and so the gap, were made self-consistent with spin–orbit coupling, with no atom moved.", "The crystal has an inversion, which with time reversal keeps every level twofold, so no band's spins are split.", "The remaining notes are on the crystal's structure and ground state.", "The gap of a halide in r²SCAN+rVV10 is typically 25 to 35% too narrow, by our tests."], "structure": {"cell": {"a": 10.679}, "sites": [["Cs", "8c", 0.25, 0.25, 0.25], ["Se", "4a", 0, 0, 0], ["Br", "24e", 0.2426, 0, 0]], "relaxed_in": "r²SCAN+rVV10", "starting_structure": "a calculated one, made by putting other elements into a structure from the Materials Project or the Crystallography Open Database and relaxing it with the learned potential PET-OMat"}, "values": {"r²SCAN_gap_without_the_coupling_eV": 1.98, "r²SCAN_gap_with_the_coupling_eV": 1.88, "valence_top_at": "Γ", "conduction_bottom_at": "L", "valence_split_off_energy_eV": 0.26, "valence_spin_splitting_meV": 0, "valence_spin_splitting_coefficient_α_eV_Å": 0, "conduction_spin_splitting_meV": 0, "conduction_spin_splitting_coefficient_α_eV_Å": 0}, "ground_state": {"method": "r²SCAN+rVV10", "program": "dft", "energy_above_hull_meV_per_atom": 0, "magnetic_order": "none"}, "notes_on_the_results": {"notes": ["Without the coupling, the valence edge at Γ is a threefold level. With it, the edge there is fourfold, counting spins, and a twofold level lies 256 meV lower, which is the split-off energy.", "Without the coupling, the conduction edge isn't a threefold level that lies clear of the other bands, so it gets no split-off energy."]}, "run_times": {"this_property": ["r²SCAN single point, 2 runs (9 atoms): 6 s (3×3×3 k-mesh) and 8 s (5×5×5 k-mesh) on 4 vCPUs (Intel Xeon).", "r²SCAN single point with band energies, 2 runs (9 atoms, 3×3×3 k-mesh): 6 s (bands at 5 k-points) and 9 s (bands at 21 k-points) on 4 vCPUs (Intel Xeon).", "r²SCAN+SOC single point with band energies (9 atoms, 3×3×3 k-mesh, with a search for the band edges over many further k-points): 11 s on 16 vCPUs (Intel Xeon).", "Together these used 4.9 vCPU-minutes."]}}